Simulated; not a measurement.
{"formula": "Zn2GeO4", "space_group": "R-3", "property": "the gap in a hybrid made for molecules, with unscreened exchange at long range", "method": {"name": "a long-range corrected hybrid, starting from the crystal as relaxed in r²SCAN", "program": "dft", "settings": {"hybrid": "CAM-B3LYP"}, "run_in": "CAM-B3LYP", "as_run": ["The DFT code calculated the crystal as relaxed in r²SCAN, with no atom moved, in CAM-B3LYP, which has 19% exact exchange at short range and 65% at long range, with parameters fitted to molecules."], "in_general": "CAM-B3LYP (Yanai et al., 2004) and LC-ωPBE (Vydrov and Scuseria, 2006) lack a crystal's screening. Spin–orbit coupling and zero-point motion are left out. Allowing for those, in our tests CAM-B3LYP's gaps were 1 to 3 eV too wide in semiconductors and main-group oxides, and LC-ωPBE's 4 to 5, reaching 5 and 7 with partly filled d shells. CAM-B3LYP was within about 1 eV in alkali halides and alkaline-earth fluorides. The DFT code gives the levels and the moments. Our own scripts find the band edges, taking levels between the k-mesh's points from a like hybrid of shorter range."}, "notes": ["The DFT code calculated the crystal as relaxed in r²SCAN, with no atom moved, in CAM-B3LYP, which has 19% exact exchange at short range and 65% at long range, with parameters fitted to molecules."], "values": {"band_gap_by_CAM-B3LYP_in_eV": 7.19}, "structure": {"cell": {"a": 14.249, "c": 9.516}, "sites": [["Zn", "18f", 0.0215, 0.2117, 0.0843], ["Zn", "18f", 0.0243, 0.2152, 0.4172], ["Ge", "18f", 0.0196, 0.2143, 0.7498], ["O", "18f", 0.0027, 0.3279, 0.7485], ["O", "18f", 0.0842, 0.2088, 0.9037], ["O", "18f", 0.0877, 0.2106, 0.5976], ["O", "18f", 0.1015, 0.2142, 0.2501]], "relaxed_in": "r²SCAN", "starting_structure": "a measured one from the Crystallography Open Database"}, "notes_on_the_results": {"notes": ["Band gap (CAM-B3LYP): 7.19 eV, direct, at Γ. r²SCAN's own gap is 2.73 eV, and direct."]}, "run_times": {"this_calculation": ["CAM-B3LYP single point (42 atoms, 3×3×3 k-mesh): 4.4 min on 16 vCPUs (AMD EPYC).", "The DFT code, double-range-separated hybrid single point with band energies (42 atoms, 3×3×3 k-mesh, bands at 3 k-points): 1.8 min on 32 vCPUs (AMD EPYC).", "Together these used 2.1 vCPU-hours."]}}